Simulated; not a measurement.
{"formula": "Co2GeO3", "space_group": "P-1", "property": "lattice thermal conductivity", "of": {"temperature_K": 300}, "method": {"name": "the phonons' Boltzmann equation with three-phonon, four-phonon and isotope scattering but none by spins, and wave-like tunnelling between branches, on forces from r²SCAN+U", "program": "The DFT code, phono3py 4.13 and FourPhonon 1.3, with our own scripts for the force constants", "known_error": "In our test of r²SCAN near 300 K on 44 crystals that are bonded in three dimensions, it lay typically 13% above single crystals' measured values and 50% above polycrystals', and one in ten was off by a factor of 2. None of those was a metal or a magnet, or held hydrogen."}, "notes": ["The crystal is taken as perfectly ordered, and any mixing of its elements on one kind of site, as in a solid solution, would usually lower the conductivity, and greatly if their masses differ widely.", "The conductivity is a mean over directions, for the perfect lattice as it is at 0 K, whether or not that survives to this temperature.", "The force constants were fitted to the forces in 70 randomly displaced supercells, with Born charges found by perturbation theory with PBEsol+U, on the crystal as relaxed in that, with a U of 3.32 eV on Co.", "The forces are those of the antiferromagnetic state that was calculated, at 0 K. Heat that the spins carry is left out, and so is their scattering of phonons. That scattering would lower the lattice's part, above all where the spins are disordered. In our test at 300 K, MnF₂, MnO and MnTe, and NiO and Fe₂O₃ with a U, came out at 0.7 to 1.4 times their measured conductivities, but Cr₂O₃ at 3.4 times.", "The strongest bonds set the cubic forces' share, which says little of a loosely held atom.", "The carriers' medians are weighted by the heat that each mode carries, and that of the free path needn't be the product of the other two. These medians follow whichever modes still carry the heat, so more scattering can raise them.", "Branches are counted from the lowest at each wavevector.", "The phonons' mesh has 729 wavevectors, and a listed mode's share of the heat is that of all its equivalent wavevectors together. The modes nearest Γ also stand for the longer waves that the mesh misses, so their shares, and those of the lowest frequencies, depend on the mesh.", "Tunnelling between branches is in the conductivity, and is left out of the shares of the heat and of the medians.", "An element's sites are numbered in the order in which the structure lists them.", "The heat capacity and the diffusivity too are the vibrations' alone.", "Wavevectors q are in the reciprocal axes of the conventional cell.", "The remaining notes are on the crystal's structure and ground state.", "In our tests on oxides, the gap in r²SCAN with a U missed measured ones by 0.5 eV on average, and was about as often too wide as too narrow.", "r²SCAN+U can choose the wrong magnetic order, or give one to a crystal that really has none."], "caution": "The crystal's structure or ground state is in some doubt; see the notes after the results.", "values": {"conductivity_W_per_m_K": 4.5, "conductivity_by_axis_W_per_m_K": {"a": 4.7, "b": 3.7, "c": 5.4}, "principal_conductivities_W_per_m_K": [3.5, 4.5, 5.6], "isotopically_pure_conductivity_W_per_m_K": 4.6, "conductivity_in_100_nm_grains_W_per_m_K": 3.1, "conductivity_by_axis_within_one_100_nm_grain_W_per_m_K": {"a": 3.3, "b": 2.6, "c": 3.4}, "frequency_below_which_heat_is_carried_in_100_nm_grains_cm-1": {"50%": 64, "90%": 193}, "percent_of_heat_by_the_lowest_three_branches_in_100_nm_grains": 71, "lattice_thermal_diffusivity_mm2_per_s": 1.7, "isochoric_heat_capacity_MJ_per_m3_K": 2.71, "heat_carriers": {"median_free_path_nm": 35, "median_speed_km_per_s": 2.5, "median_lifetime_ps": 12, "percent_of_heat_capacity_that_carries_half_the_heat": 0.68}, "frequency_below_which_heat_is_carried_cm-1": {"50%": 51, "90%": 152}, "percent_of_heat_by_frequency_cm-1": {"0 to 25": 19, "25 to 50": 29, "50 to 75": 25, "75 to 100": 10, "100 to 125": 4, "125 to 150": 3, "150 to 175": 2, "175 to 200": 2, "200 to 225": 1, "over 225": 5}, "percent_of_heat_by_branch": {"1": 26, "2": 32, "3": 23, "4": 3, "5": 2, "6": 1, "7 to 36": 12}, "modes_that_carry_the_most_heat": [{"branch": 1, "at": "q = (0, 0, 1/9)", "equivalent_wavevectors": 2, "frequency_cm-1": 15, "speed_km_per_s": 2.5, "lifetime_ps": 250, "percent_of_heat": 4.2}, {"branch": 2, "at": "q = (0, 0, 1/9)", "equivalent_wavevectors": 2, "frequency_cm-1": 18, "speed_km_per_s": 3.0, "lifetime_ps": 130, "percent_of_heat": 3.1}, {"branch": 3, "at": "q = (0, 0, 1/9)", "equivalent_wavevectors": 2, "frequency_cm-1": 34, "speed_km_per_s": 5.5, "lifetime_ps": 37, "percent_of_heat": 3.0}, {"branch": 2, "at": "q = (1/9, −1/9, 0)", "equivalent_wavevectors": 2, "frequency_cm-1": 23, "speed_km_per_s": 2.7, "lifetime_ps": 110, "percent_of_heat": 2.8}, {"branch": 2, "at": "q = (1/9, 0, 0)", "equivalent_wavevectors": 2, "frequency_cm-1": 24, "speed_km_per_s": 3.0, "lifetime_ps": 58, "percent_of_heat": 1.8}, {"branch": 2, "at": "q = (0, 1/9, 0)", "equivalent_wavevectors": 2, "frequency_cm-1": 21, "speed_km_per_s": 2.8, "lifetime_ps": 66, "percent_of_heat": 1.8}, {"branch": 3, "at": "q = (1/9, −1/9, 0)", "equivalent_wavevectors": 2, "frequency_cm-1": 42, "speed_km_per_s": 4.9, "lifetime_ps": 20, "percent_of_heat": 1.7}, {"branch": 3, "at": "q = (−1/9, 1/9, 1/9)", "equivalent_wavevectors": 2, "frequency_cm-1": 56, "speed_km_per_s": 4.9, "lifetime_ps": 20, "percent_of_heat": 1.4}], "heat_capacity_weighted_anharmonic_linewidth_percent_of_frequency": 2.9, "cubic_forces_at_classical_thermal_displacements_percent_of_harmonic": 19, "four_phonon_percent_of_heat_carrying_phonons_scattering": 7, "tunnelling_percent_of_conductivity": 7}, "structure": {"cell": {"a": 5.024, "b": 5.338, "c": 6.082, "alpha": 90.89, "beta": 92.87, "gamma": 113.14}, "sites": [["Co", "2i", 0.0222, 0.3579, 0.2044], ["Co", "2i", 0.2265, 0.9274, 0.3757], ["Ge", "2i", 0.3891, 0.3154, 0.7594], ["O", "2i", 0.0423, 0.2849, 0.8819], ["O", "2i", 0.1794, 0.2737, 0.4857], ["O", "2i", 0.3607, 0.9505, 0.718]], "relaxed_in": "r²SCAN+U (U = 2.3 eV on Co)", "starting_structure": "a calculated one from the Alexandria database"}, "ground_state": {"method": "r²SCAN+U", "program": "dft", "energy_above_hull_meV_per_atom": 261, "magnetic_order": "antiferromagnetic"}, "notes_on_the_results": {"notes": ["The direction of the lowest principal value lies 8° from the normal to a and c.", "The conductivity would be 7% higher without four-phonon scattering, and 1% lower in the relaxation-time approximation.", "Our own correction for the longest sound waves, which phono3py's mesh samples poorly, gives 14% of the conductivity.", "The grains' walls are taken to scatter every phonon. The conductivity in grains includes 0.31 W/(m K) of tunnelling, which was calculated again with the walls' scattering added to the modes' widths. The values by axis within one grain include tunnelling.", "Tunnelling isn't calculated again for the mean values without four-phonon scattering and with one isotope of each element, but is held at 0.30 W/(m K).", "By the fitted force constants, the lowest optical mode at Γ is 89 cm⁻¹, with 45% of its kinetic energy on Co (41% on Co1), 43% on Ge and 12% on O; and the lowest mode of the waves that double the cell, at q = (1/2, 1/2, 0), is 51 cm⁻¹, with 60% of its kinetic energy on Co (38% on Co1 and 22% on Co2), 25% on Ge and 15% on O. A mode can be low because its atoms are heavy, so these shares needn't show which atom is held most loosely.", "A separate calculation of its harmonic spectrum, by frozen waves, found no imaginary mode at its own wavevectors.", "The remaining notes are on the crystal's structure and ground state.", "The crystal's relaxation began in space group C2/c with 12 atoms in the primitive cell, and didn't keep that symmetry.", "The lowest calculated mixture of competing phases rests on the fitted energy of Co, with which that metal's compounds are usually off by 0.1 eV for each of its atoms, and seldom by over 0.3. Alloys and other metal-rich compounds of Co are left out in r²SCAN+U, and one of them might lower the mixture."]}, "run_times": {"this_property": ["Drawing of randomly displaced supercells: 2 s on 4 vCPUs (Intel Xeon).", "r²SCAN+U single point, 74 runs (spin-polarised): from 53 s (72 atoms, 8 k-points) to 5.1 min (120 atoms, 12 k-points) on 16 vCPUs, summing to 2.9 h.", "PBEsol+U single point, 4 runs (24 atoms, spin-polarised): from 10 s (18 k-points, light settings) to 32 s (32 k-points) on 4 vCPUs (AMD EPYC), summing to 75 s.", "PBEsol+U single point (24 atoms, 126 k-points, spin-polarised): 20 s on 16 vCPUs (AMD EPYC).", "PBEsol+U search for the lowest filling of the orbitals, 2 runs (24 atoms, 12 k-points, spin-polarised, light settings): 15 to 98 s each on 4 vCPUs (AMD EPYC).", "PBEsol+U relaxation (24 atoms, 32 k-points, spin-polarised, 7 steps): 19 s on 16 vCPUs (AMD EPYC).", "PBEsol+U single point with band energies, 3 runs (24 atoms, 126 k-points, spin-polarised): from 22 s (bands at 30 k-points) to 59 s (bands at 140 k-points) on 16 vCPUs (AMD EPYC), summing to 1.9 min.", "PBEsol+U DFPT permittivity and Born charges with their ground state (24 atoms, 80 k-points, 320-point k-mesh for the field's response in a reduced basis, spin-polarised): 8.8 min on 32 vCPUs (AMD EPYC).", "phono3py and FourPhonon, phonon Boltzmann transport with three-phonon scattering and randomly sampled four-phonon processes, after a fit of force constants to given forces (12 atoms, 729 three-phonon q-points): 10 min on 16 vCPUs (AMD EPYC).", "Together these used 55 vCPU-hours."]}}